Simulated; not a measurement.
{"series": "H that leaves one passivated site, to end in a nearby bond (at H132, a dangling bond on N, backed by two Si) in a stack of Si₃N₄ on Si(001), by the charge", "what_changes": "the charge", "about": "These values are gathered from the members' own records, and the series may have further members that aren't given here. A pair of members is compared in the methods that have both. The methods disagree on it if two put it in opposite orders, each by more than any stated margin, and it's otherwise too close to tell if one is within that margin. Signs are counted likewise. A percentage is null where the mean size is within the margin. Agreement between methods doesn't show that they're right.", "quantities": [{"quantity": "the barrier from the start, in eV", "methods_and_checks": [{"for": ["no added charge"], "about": "Plane-wave PAW DFT, with waves that fade out about a cutoff of 510 eV and end at 561, the one k-point (¼, ¼, ¼) and 0.01 eV of Gaussian smearing. A learned potential proposed each route, and r²SCAN and HSE06 each relaxed its ends and its elastic band, unless a member's note says otherwise. The other hybrids are single points on HSE06's path, and the other functionals on r²SCAN's. Each member has its own lowest route, so the partner atoms can differ, as well as what the series changes. A route has a start and an end. Each is this route's own local minimum, with the reactants or the products side by side, and their lowest form can lie well under it. Against 10 measured activation energies of H₂'s reaction with dangling bonds and of the H's loss, with zero-point terms, HSE06 was 0.35 eV off on average (16% of their size). That missed our marks, but beat predicting no change between like cases. The others' mean misses were: HISS 0.36 eV (17%), r²SCAN 0.39 eV (18%). At the Si and Ge of a channel, its barriers counted from H₂ in the gas were on average 0.33 eV too low (21%), and its energies to free an H atom 0.48 eV too high (18%). Some of the measured barriers count from H₂ dissolved in the oxide, which could move that first error by 0.1 eV (6%) either way. Those are all in Si, SiGe, SiC or SiO₂, and no other material's, passivant's or step's energy was checked."}, {"for": ["+1"], "about": "Plane-wave PAW DFT, with waves that fade out about a cutoff of 510 eV and end at 561, the one k-point (¼, ¼, ¼) and 0.01 eV of Gaussian smearing. A learned potential proposed each route, and r²SCAN and HSE06 each relaxed its ends and its elastic band, unless a member's note says otherwise. The other hybrids are single points on HSE06's path, and the other functionals on r²SCAN's. Each member has its own lowest route, so the partner atoms can differ, as well as what the series changes. A route has a start and an end. Each is this route's own local minimum, with the reactants or the products side by side, and their lowest form can lie well under it. Against 10 measured activation energies of H₂'s reaction with dangling bonds and of the H's loss, with zero-point terms, HSE06 was 0.35 eV off on average (16% of their size). That missed our marks, but beat predicting no change between like cases. The others' mean misses were: HISS 0.36 eV (17%), r²SCAN 0.39 eV (18%). At the Si and Ge of a channel, its barriers counted from H₂ in the gas were on average 0.33 eV too low (21%), and its energies to free an H atom 0.48 eV too high (18%). Some of the measured barriers count from H₂ dissolved in the oxide, which could move that first error by 0.1 eV (6%) either way. Those are all in Si, SiGe, SiC or SiO₂, and no other material's, passivant's or step's energy was checked. For Si₃N₄ on Si(001), the HSE06 barrier for holes from Si into amorphous Si₃N₄, as a mean over its interfaces, is 0.43 eV (23%) under the median of 5 laboratories' measurements. For Si₃N₄ on Si(001), the HSE06 barrier for electrons from the valence edge of Si into amorphous Si₃N₄, as a mean over its interfaces, is 0.20 eV (6%) under one laboratory's measurement. At the nitride's K centre (a dangling bond on Si with three N behind it), HSE06 had the neutral's spin on that Si, as measured, at 6 of 6 sites, and the measured negative U at 2 of 6 sites (with no value at 1). The mean of its two levels was 1.22 eV too low (27% of the gap). This is no independent check. "}], "members": [{"member": "no added charge", "note": "It breaks Si8–Si17 and N131–H254. It forms Si8–H254 and Si17–H254.", "HSE06": 2.7, "HISS": 2.93, "r²SCAN": 2.56, "RPBE": 2.44}, {"member": "+1", "note": "It breaks Si2–Si11 and N131–H254. It forms Si2–H254 and Si11–H254. In r²SCAN another route's end, with the products placed otherwise, lies 0.17 eV under this one's, so the barrier from there is that much higher. In r²SCAN throughout the step a carrier stays in the stack's own bands, or on atoms further from the site, so the reacting atoms have another charge than the cell's, and the energies have no correction.", "r²SCAN": 2.46}]}, {"quantity": "the reverse barrier, in eV", "methods_and_checks": [{"for": ["no added charge"], "about": "Plane-wave PAW DFT, with waves that fade out about a cutoff of 510 eV and end at 561, the one k-point (¼, ¼, ¼) and 0.01 eV of Gaussian smearing. A learned potential proposed each route, and r²SCAN and HSE06 each relaxed its ends and its elastic band, unless a member's note says otherwise. The other hybrids are single points on HSE06's path, and the other functionals on r²SCAN's. Each member has its own lowest route, so the partner atoms can differ, as well as what the series changes. A route has a start and an end. Each is this route's own local minimum, with the reactants or the products side by side, and their lowest form can lie well under it. Against 10 measured activation energies of H₂'s reaction with dangling bonds and of the H's loss, with zero-point terms, HSE06 was 0.35 eV off on average (16% of their size). That missed our marks, but beat predicting no change between like cases. The others' mean misses were: HISS 0.36 eV (17%), r²SCAN 0.39 eV (18%). At the Si and Ge of a channel, its barriers counted from H₂ in the gas were on average 0.33 eV too low (21%), and its energies to free an H atom 0.48 eV too high (18%). Some of the measured barriers count from H₂ dissolved in the oxide, which could move that first error by 0.1 eV (6%) either way. Those are all in Si, SiGe, SiC or SiO₂, and no other material's, passivant's or step's energy was checked."}, {"for": ["+1"], "about": "Plane-wave PAW DFT, with waves that fade out about a cutoff of 510 eV and end at 561, the one k-point (¼, ¼, ¼) and 0.01 eV of Gaussian smearing. A learned potential proposed each route, and r²SCAN and HSE06 each relaxed its ends and its elastic band, unless a member's note says otherwise. The other hybrids are single points on HSE06's path, and the other functionals on r²SCAN's. Each member has its own lowest route, so the partner atoms can differ, as well as what the series changes. A route has a start and an end. Each is this route's own local minimum, with the reactants or the products side by side, and their lowest form can lie well under it. Against 10 measured activation energies of H₂'s reaction with dangling bonds and of the H's loss, with zero-point terms, HSE06 was 0.35 eV off on average (16% of their size). That missed our marks, but beat predicting no change between like cases. The others' mean misses were: HISS 0.36 eV (17%), r²SCAN 0.39 eV (18%). At the Si and Ge of a channel, its barriers counted from H₂ in the gas were on average 0.33 eV too low (21%), and its energies to free an H atom 0.48 eV too high (18%). Some of the measured barriers count from H₂ dissolved in the oxide, which could move that first error by 0.1 eV (6%) either way. Those are all in Si, SiGe, SiC or SiO₂, and no other material's, passivant's or step's energy was checked. For Si₃N₄ on Si(001), the HSE06 barrier for holes from Si into amorphous Si₃N₄, as a mean over its interfaces, is 0.43 eV (23%) under the median of 5 laboratories' measurements. For Si₃N₄ on Si(001), the HSE06 barrier for electrons from the valence edge of Si into amorphous Si₃N₄, as a mean over its interfaces, is 0.20 eV (6%) under one laboratory's measurement. At the nitride's K centre (a dangling bond on Si with three N behind it), HSE06 had the neutral's spin on that Si, as measured, at 6 of 6 sites, and the measured negative U at 2 of 6 sites (with no value at 1). The mean of its two levels was 1.22 eV too low (27% of the gap). This is no independent check. "}], "members": [{"member": "no added charge", "note": "It breaks Si8–Si17 and N131–H254. It forms Si8–H254 and Si17–H254.", "HSE06": 0.93, "HISS": 1.1, "r²SCAN": 0.91, "RPBE": 0.76}, {"member": "+1", "note": "It breaks Si2–Si11 and N131–H254. It forms Si2–H254 and Si11–H254. In r²SCAN another route's end, with the products placed otherwise, lies 0.17 eV under this one's, so the barrier from there is that much higher. In r²SCAN throughout the step a carrier stays in the stack's own bands, or on atoms further from the site, so the reacting atoms have another charge than the cell's, and the energies have no correction.", "HSE06": 0.37, "HISS": 0.43, "r²SCAN": 0.36}], "agreement": {"margin": 0.05, "all methods": {"on_each_member's_sign": {"agree": 2, "disagree": 0}, "on_each_pair's_order": {"agree": 1, "disagree": 0}}, "HISS against HSE06": {"on_each_member's_sign": {"agree": 2, "disagree": 0}, "on_each_pair's_order": {"agree": 1, "disagree": 0}, "mean_difference": 0.115, "mean_absolute_difference_as_percent_of_the_mean_size": 17.7, "mean_absolute_difference_in_changes_between_members_as_percent_of_their_mean_size": 19.6}, "r²SCAN against HSE06": {"on_each_member's_sign": {"agree": 2, "disagree": 0}, "on_each_pair's_order": {"agree": 1, "disagree": 0}, "mean_difference": -0.015, "mean_absolute_difference_as_percent_of_the_mean_size": 2.3, "mean_absolute_difference_in_changes_between_members_as_percent_of_their_mean_size": 1.8}}}, {"quantity": "the reaction energy, in eV", "methods_and_checks": [{"for": ["no added charge"], "about": "Plane-wave PAW DFT, with waves that fade out about a cutoff of 510 eV and end at 561, the one k-point (¼, ¼, ¼) and 0.01 eV of Gaussian smearing. A learned potential proposed each route, and r²SCAN and HSE06 each relaxed its ends and its elastic band, unless a member's note says otherwise. The other hybrids are single points on HSE06's path, and the other functionals on r²SCAN's. Each member has its own lowest route, so the partner atoms can differ, as well as what the series changes. A route has a start and an end. Each is this route's own local minimum, with the reactants or the products side by side, and their lowest form can lie well under it. Against 10 measured activation energies of H₂'s reaction with dangling bonds and of the H's loss, with zero-point terms, HSE06 was 0.35 eV off on average (16% of their size). That missed our marks, but beat predicting no change between like cases. The others' mean misses were: HISS 0.36 eV (17%), r²SCAN 0.39 eV (18%). At the Si and Ge of a channel, its barriers counted from H₂ in the gas were on average 0.33 eV too low (21%), and its energies to free an H atom 0.48 eV too high (18%). Some of the measured barriers count from H₂ dissolved in the oxide, which could move that first error by 0.1 eV (6%) either way. Those are all in Si, SiGe, SiC or SiO₂, and no other material's, passivant's or step's energy was checked."}, {"for": ["+1"], "about": "Plane-wave PAW DFT, with waves that fade out about a cutoff of 510 eV and end at 561, the one k-point (¼, ¼, ¼) and 0.01 eV of Gaussian smearing. A learned potential proposed each route, and r²SCAN and HSE06 each relaxed its ends and its elastic band, unless a member's note says otherwise. The other hybrids are single points on HSE06's path, and the other functionals on r²SCAN's. Each member has its own lowest route, so the partner atoms can differ, as well as what the series changes. A route has a start and an end. Each is this route's own local minimum, with the reactants or the products side by side, and their lowest form can lie well under it. Against 10 measured activation energies of H₂'s reaction with dangling bonds and of the H's loss, with zero-point terms, HSE06 was 0.35 eV off on average (16% of their size). That missed our marks, but beat predicting no change between like cases. The others' mean misses were: HISS 0.36 eV (17%), r²SCAN 0.39 eV (18%). At the Si and Ge of a channel, its barriers counted from H₂ in the gas were on average 0.33 eV too low (21%), and its energies to free an H atom 0.48 eV too high (18%). Some of the measured barriers count from H₂ dissolved in the oxide, which could move that first error by 0.1 eV (6%) either way. Those are all in Si, SiGe, SiC or SiO₂, and no other material's, passivant's or step's energy was checked. For Si₃N₄ on Si(001), the HSE06 barrier for holes from Si into amorphous Si₃N₄, as a mean over its interfaces, is 0.43 eV (23%) under the median of 5 laboratories' measurements. For Si₃N₄ on Si(001), the HSE06 barrier for electrons from the valence edge of Si into amorphous Si₃N₄, as a mean over its interfaces, is 0.20 eV (6%) under one laboratory's measurement. At the nitride's K centre (a dangling bond on Si with three N behind it), HSE06 had the neutral's spin on that Si, as measured, at 6 of 6 sites, and the measured negative U at 2 of 6 sites (with no value at 1). The mean of its two levels was 1.22 eV too low (27% of the gap). This is no independent check. "}], "members": [{"member": "no added charge", "note": "It breaks Si8–Si17 and N131–H254. It forms Si8–H254 and Si17–H254.", "HSE06": 1.77, "HISS": 1.83, "r²SCAN": 1.65, "RPBE": 1.68}, {"member": "+1", "note": "It breaks Si2–Si11 and N131–H254. It forms Si2–H254 and Si11–H254. In r²SCAN another route's end, with the products placed otherwise, lies 0.17 eV under this one's, so the barrier from there is that much higher. In r²SCAN throughout the step a carrier stays in the stack's own bands, or on atoms further from the site, so the reacting atoms have another charge than the cell's, and the energies have no correction.", "r²SCAN": 2.1}]}, {"quantity": "the top's height over the separated reactants, with the site neutral, any molecule in the gas and any carrier at the band edge of Si, in eV", "methods_and_checks": [{"for": ["no added charge"], "about": "Plane-wave PAW DFT, with waves that fade out about a cutoff of 510 eV and end at 561, the one k-point (¼, ¼, ¼) and 0.01 eV of Gaussian smearing. A learned potential proposed each route, and r²SCAN and HSE06 each relaxed its ends and its elastic band, unless a member's note says otherwise. The other hybrids are single points on HSE06's path, and the other functionals on r²SCAN's. Each member has its own lowest route, so the partner atoms can differ, as well as what the series changes. A route has a start and an end. Each is this route's own local minimum, with the reactants or the products side by side, and their lowest form can lie well under it. Against 10 measured activation energies of H₂'s reaction with dangling bonds and of the H's loss, with zero-point terms, HSE06 was 0.35 eV off on average (16% of their size). That missed our marks, but beat predicting no change between like cases. The others' mean misses were: HISS 0.36 eV (17%), r²SCAN 0.39 eV (18%). At the Si and Ge of a channel, its barriers counted from H₂ in the gas were on average 0.33 eV too low (21%), and its energies to free an H atom 0.48 eV too high (18%). Some of the measured barriers count from H₂ dissolved in the oxide, which could move that first error by 0.1 eV (6%) either way. Those are all in Si, SiGe, SiC or SiO₂, and no other material's, passivant's or step's energy was checked."}, {"for": ["+1"], "about": "Plane-wave PAW DFT, with waves that fade out about a cutoff of 510 eV and end at 561, the one k-point (¼, ¼, ¼) and 0.01 eV of Gaussian smearing. A learned potential proposed each route, and r²SCAN and HSE06 each relaxed its ends and its elastic band, unless a member's note says otherwise. The other hybrids are single points on HSE06's path, and the other functionals on r²SCAN's. Each member has its own lowest route, so the partner atoms can differ, as well as what the series changes. A route has a start and an end. Each is this route's own local minimum, with the reactants or the products side by side, and their lowest form can lie well under it. Against 10 measured activation energies of H₂'s reaction with dangling bonds and of the H's loss, with zero-point terms, HSE06 was 0.35 eV off on average (16% of their size). That missed our marks, but beat predicting no change between like cases. The others' mean misses were: HISS 0.36 eV (17%), r²SCAN 0.39 eV (18%). At the Si and Ge of a channel, its barriers counted from H₂ in the gas were on average 0.33 eV too low (21%), and its energies to free an H atom 0.48 eV too high (18%). Some of the measured barriers count from H₂ dissolved in the oxide, which could move that first error by 0.1 eV (6%) either way. Those are all in Si, SiGe, SiC or SiO₂, and no other material's, passivant's or step's energy was checked. For Si₃N₄ on Si(001), the HSE06 barrier for holes from Si into amorphous Si₃N₄, as a mean over its interfaces, is 0.43 eV (23%) under the median of 5 laboratories' measurements. For Si₃N₄ on Si(001), the HSE06 barrier for electrons from the valence edge of Si into amorphous Si₃N₄, as a mean over its interfaces, is 0.20 eV (6%) under one laboratory's measurement. At the nitride's K centre (a dangling bond on Si with three N behind it), HSE06 had the neutral's spin on that Si, as measured, at 6 of 6 sites, and the measured negative U at 2 of 6 sites (with no value at 1). The mean of its two levels was 1.22 eV too low (27% of the gap). This is no independent check. "}], "members": [{"member": "no added charge", "note": "It breaks Si8–Si17 and N131–H254. It forms Si8–H254 and Si17–H254.", "HSE06": 2.7, "HISS": 2.93, "r²SCAN": 2.56, "RPBE": 2.44}, {"member": "+1", "note": "It breaks Si2–Si11 and N131–H254. It forms Si2–H254 and Si11–H254. In r²SCAN another route's end, with the products placed otherwise, lies 0.17 eV under this one's, so the barrier from there is that much higher. In r²SCAN throughout the step a carrier stays in the stack's own bands, or on atoms further from the site, so the reacting atoms have another charge than the cell's, and the energies have no correction.", "HSE06": 2.88, "HISS": 3.04}], "agreement": {"margin": 0.05, "all methods": {"on_each_member's_sign": {"agree": 2, "disagree": 0}, "on_each_pair's_order": {"agree": 1, "disagree": 0}}, "HISS against HSE06": {"on_each_member's_sign": {"agree": 2, "disagree": 0}, "on_each_pair's_order": {"agree": 1, "disagree": 0}, "mean_difference": 0.195, "mean_absolute_difference_as_percent_of_the_mean_size": 7.0, "mean_absolute_difference_in_changes_between_members_as_percent_of_their_mean_size": 38.9}}}]}